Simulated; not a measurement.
{"material": "amorphous Ge₂₀Te₈₀", "family": "infrared chalcogenide glasses", "design": {"base": "Te", "second": "Ge", "second_percent": 20, "third": null, "third_percent": 0, "fourth": null, "fourth_percent": 0}, "nominal_atomic_percent": {"Ge": 20.0, "Te": 80.0}, "method": "One cell of this glass, which learned potentials quenched from the melt and DFT then relaxed. One cell's values scatter about the glass's. The melts were cooled under a load, which was chosen to bring six trial glasses near their measured densities. So fast a quench leaves more disorder than a real glass has, and the composition may really crystallise or unmix. VASP then calculated the cells in r²SCAN+rVV10 at one k-point, without spin. A cell counts as relaxed if no force is over 0.15 eV/Å. A learned potential proposes how the ions follow a strain or a field, and directions in which it slides are pinned. That can leave one cell's modulus a fifth too high. The moduli are Voigt's averages, an upper bound. Neighbours are counted within 0.4 Å of the sum of their covalent radii but not across four-membered rings, and their means are over the atoms. The mean bond length averages each kind of bond's median. The formation energy is from the elements' crystals and molecules, whose runs had their own cutoff and k-meshes, with no correction. The electrons' responses are plain r²SCAN's. The spectrum is of independent electrons on a finer mesh, with the empty bands raised by HSE06's shift. Tauc's line is fitted where α is 100,000 to 400,000 per cm. The index is at 1550 nm, from that spectrum alone. The index leaves out the defects' absorption, below the Tauc gap or under 0.25 eV in r²SCAN. A nearly gapless cell's index can be a fifth from the others'.", "check_against_measurements": {"summary": "Against measurements on chalcogenide films and glasses, this method's mean error, and its root-mean-square error in a change, were: density 3% low and 4% (32 cases, and 1 with no value); Young's modulus 14% low and 20% (32 cases); index 7% high and 11% (18 cases); dielectric constant κ 4% high and 24% (8 cases, and 2 with no value); Tauc gap 22% low and 29% (27 cases). Over amorphous materials of all sorts, they were 1% high and 2% for 50 bond lengths, and 1% high and 13% for 53 coordination numbers. Between like materials the Tauc gap did no better than predicting no change. There were too few cases to judge dielectric constant κ. No formation energy or thermal conductivity was compared.", "properties": {"density": {"bar": "met", "least_change_taken_as_resolved": "10%"}, "Young's modulus": {"bar": "missed, with an error in a change of 20%, against a bar of 13% and 44% for predicting no change", "least_change_taken_as_resolved": "22%"}, "refractive index": {"bar": "missed, with an error in a change of 11%, against a bar of 3.5% and 22% for predicting no change", "least_change_taken_as_resolved": "13%"}, "mean bond length": {"bar": "missed, with an error in a change of 2.7% among films, against a bar of 2% and 22% for predicting no change", "least_change_taken_as_resolved": "4%"}, "mean coordination number": {"bar": "missed, with an error in a change of 13% (15% among films), against a bar of 10% and 69% for predicting no change", "least_change_taken_as_resolved": "17%"}}, "failed": {"Tauc gap, between like materials": "an error in a change of 29%, against a bar of 9% and 24% for predicting no change"}}, "atoms_in_the_cell": {"Ge": 20, "Te": 80}, "density_g_per_cm3": 5.447, "youngs_modulus_gpa": 21.233, "mean_coordination": 2.52, "mean_bond_length_angstrom": 2.715, "formation_energy_ev_per_atom": 0.075, "bulk_modulus_gpa": 14.978, "shear_modulus_gpa": 8.401, "failures": [], "structure_from_the_learned_potential": {"cubic_cell_side_angstrom": 15.114, "positions_angstrom": {"Ge": [[10.282, 12.521, 9.112], [9.561, 14.592, 6.104], [8.54, 7.246, 0.201], [13.869, 5.262, 8.487], [12.14, 6.901, 1.122], [5.479, 2.362, 12.226], [14.91, 10.949, 14.057], [10.236, 9.743, 2.528], [14.025, 11.415, 2.782], [6.847, 7.182, 9.544], [5.502, 12.189, 0.131], [4.303, 0.525, 0.34], [10.809, 10.939, 5.81], [5.302, 8.424, 6.013], [7.632, 1.892, 4.364], [12.099, 4.478, 0.522], [0.427, 3.289, 10.67], [11.837, 8.622, 14.302], [0.436, 8.068, 0.863], [4.786, 10.339, 9.057]], "Te": [[5.413, 6.083, 12.829], [1.402, 3.726, 4.526], [8.224, 14.507, 3.848], [14.415, 7.961, 13.601], [13.863, 11.425, 11.133], [12.567, 4.272, 13.066], [8.403, 0.537, 10.388], [7.343, 4.553, 9.743], [10.039, 2.133, 12.003], [6.226, 6.006, 0.526], [7.873, 13.209, 15.07], [10.228, 1.894, 6.954], [2.755, 6.854, 0.78], [7.094, 4.838, 6.835], [6.662, 1.859, 6.861], [14.038, 14.212, 2.176], [9.871, 6.931, 2.531], [11.255, 9.962, 11.67], [3.496, 6.657, 6.807], [1.356, 9.165, 5.573], [5.895, 2.88, 2.774], [6.915, 0.673, 0.783], [7.552, 3.85, 12.848], [0.864, 3.509, 1.81], [15.096, 12.261, 7.479], [4.231, 7.79, 9.586], [12.476, 0.549, 11.42], [10.979, 10.138, 8.294], [3.149, 12.029, 10.158], [11.221, 6.967, 6.046], [4.002, 1.536, 6.191], [5.574, 9.86, 14.159], [3.07, 5.913, 3.997], [9.745, 3.406, 0.987], [3.707, 2.68, 14.138], [3.767, 14.177, 8.13], [1.049, 14.794, 7.85], [13.388, 2.751, 2.02], [4.468, 14.147, 3.922], [0.001, 3.155, 13.248], [8.184, 8.551, 11.336], [13.462, 5.339, 5.87], [0.096, 13.921, 13.993], [11.859, 13.38, 5.77], [1.176, 10.524, 1.468], [2.808, 7.297, 13.124], [2.637, 0.376, 2.399], [4.766, 10.89, 6.526], [6.724, 5.676, 3.49], [9.935, 3.092, 4.437], [12.125, 14.396, 8.825], [12.228, 6.763, 9.846], [13.491, 2.75, 9.136], [0.96, 11.919, 4.925], [8.479, 9.851, 0.12], [6.137, 14.964, 11.873], [1.126, 5.566, 9.536], [2.328, 1.561, 10.352], [14.473, 8.892, 7.443], [0.603, 13.873, 11.248], [4.725, 11.71, 2.581], [9.809, 12.387, 11.697], [7.656, 7.818, 7.064], [3.033, 10.124, 12.652], [10.2, 5.583, 8.383], [7.036, 10.906, 10.249], [8.13, 13.166, 7.756], [9.881, 6.368, 13.251], [12.502, 9.463, 4.472], [5.503, 8.282, 3.451], [14.173, 7.021, 2.775], [15.106, 0.033, 4.537], [12.491, 11.101, 0.349], [0.102, 9.138, 10.18], [10.63, 0.829, 0.202], [11.182, 14.552, 2.585], [12.388, 13.576, 13.345], [4.439, 3.366, 10.012], [3.79, 13.619, 13.864], [8.608, 10.667, 4.476]]}}, "structure_relaxed_by_dft": {"cubic_cell_side_angstrom": 15.262, "positions_angstrom": {"Ge": [[10.49, 12.635, 9.299], [9.726, 14.745, 6.272], [8.311, 7.276, 0.442], [14.165, 5.381, 8.707], [11.947, 6.711, 1.205], [5.511, 2.378, 12.324], [13.855, 10.878, 13.394], [10.23, 9.703, 2.63], [13.933, 11.61, 2.727], [7.038, 7.28, 9.587], [5.344, 12.23, 0.045], [4.31, 0.536, 0.297], [11.009, 11.103, 5.932], [5.501, 8.699, 6.164], [7.761, 1.934, 4.433], [12.149, 4.269, 0.696], [0.541, 3.426, 10.938], [11.44, 8.533, 14.698], [15.25, 8.22, 0.75], [4.967, 10.608, 9.199]], "Te": [[5.52, 5.958, 12.986], [1.861, 3.899, 4.259], [8.229, 14.624, 4.092], [13.937, 7.89, 13.714], [14.524, 11.686, 10.515], [12.685, 4.077, 13.375], [8.445, 0.856, 10.348], [7.499, 4.641, 9.743], [10.378, 1.985, 12.034], [6.002, 5.979, 0.531], [7.709, 13.252, 15.158], [10.38, 1.945, 7.049], [2.4, 7.17, 0.596], [7.278, 4.934, 6.863], [6.819, 2.006, 6.945], [14.003, 14.395, 2.217], [9.704, 6.861, 2.746], [11.57, 10.086, 12.025], [3.744, 6.938, 7.032], [1.361, 9.358, 5.276], [5.964, 2.794, 2.838], [6.903, 0.554, 0.831], [7.541, 3.998, 12.836], [0.895, 3.766, 1.588], [0.45, 12.304, 7.473], [4.428, 7.979, 9.69], [12.669, 0.376, 11.556], [11.233, 10.281, 8.416], [3.542, 12.409, 10.326], [11.529, 6.814, 6.079], [4.247, 1.42, 6.112], [5.466, 9.929, 14.139], [3.436, 6.167, 4.006], [9.762, 3.212, 1.02], [3.738, 2.729, 14.257], [4.009, 14.475, 8.273], [1.244, 14.878, 7.817], [13.69, 2.68, 2.155], [4.434, 14.169, 3.8], [0.055, 3.147, 13.538], [8.221, 8.655, 11.429], [13.869, 5.378, 6.059], [0.456, 13.69, 14.149], [12.037, 13.537, 5.853], [0.794, 10.582, 1.505], [2.485, 7.355, 13.142], [2.66, 0.386, 2.35], [4.892, 11.158, 6.665], [6.315, 5.742, 3.605], [10.141, 3.003, 4.477], [12.326, 14.535, 8.94], [12.492, 6.964, 9.925], [13.678, 2.944, 9.49], [0.891, 12.137, 4.669], [8.229, 9.874, 0.442], [6.382, 15.19, 11.949], [1.285, 5.672, 9.744], [2.355, 1.641, 10.422], [14.862, 9.011, 7.365], [0.597, 14.018, 11.397], [4.354, 11.748, 2.397], [10.094, 12.421, 11.902], [7.862, 8.004, 7.173], [2.921, 10.055, 12.688], [10.496, 5.737, 8.453], [7.254, 11.069, 10.381], [8.35, 13.188, 7.852], [9.832, 6.455, 13.708], [12.656, 9.672, 4.456], [5.726, 8.59, 3.606], [14.048, 7.076, 2.761], [15.194, 15.162, 4.569], [12.187, 11.289, 0.532], [0.715, 9.316, 9.944], [10.609, 0.655, 0.318], [11.17, 14.68, 2.755], [12.831, 13.57, 13.984], [4.521, 3.349, 10.059], [3.818, 13.841, 13.862], [8.773, 10.798, 4.626]]}}, "run_times": ["melt and quench on a learned NEP in LAMMPS, and an anneal on PET-MAD-S 1.6, 6 runs (100 atoms): 1,069 to 1,105 s each on 4 vCPUs (AMD EPYC).", "r²SCAN+rVV10 relaxation in VASP, 6 runs (100 atoms): 1,199 to 2,163 s each on 16 vCPUs (AMD EPYC, Intel Xeon).", "r²SCAN response to a field in VASP, with no result, 3 runs: 84 to 145 s each on 16 vCPUs (Intel Xeon).", "r²SCAN+rVV10 elastic constants in VASP, 6 runs (100 atoms): 1,219 to 1,689 s each on 16 vCPUs (AMD EPYC, Intel Xeon).", "HSE06 levels in VASP, 4 runs (100 atoms): 248 to 299 s each on 16 vCPUs (AMD EPYC, Intel Xeon).", "r²SCAN optical spectrum in VASP, 4 runs (100 atoms): 468 to 819 s each on 16 vCPUs (AMD EPYC, Intel Xeon).", "r²SCAN response to a field in VASP (100 atoms): 2,135 s on 16 vCPUs (Intel Xeon).", "r²SCAN+rVV10 force constants in VASP (100 atoms): 508 s on 16 vCPUs (Intel Xeon)."]}